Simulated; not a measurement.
{"series": "A molecule breaks one of a surface atom's bonds (the proton's relay: none; the surface: amorphous Si₃N₄ with 4.3 NH₂ and 4.3 NH per nm²; the site: 3; the bond: to *N (a back bond); the atom's end groups: F₃; the atom's bonds to the solid: 1; the earlier steps: 2 × HF)", "what_changes": "the etchant", "about": "These values are gathered from the members' own records, and the series may have further members that aren't given here. A pair of members is compared in the methods that have both. The methods disagree on it if two put it in opposite orders, each by more than any stated margin, and it's otherwise too close to tell if one is within that margin. Signs are counted likewise. A percentage is null where the mean size is within the margin. Agreement between methods doesn't show that they're right.", "quantities": [{"quantity": "the adsorption energy, in eV"}, {"quantity": "the reaction energy, in eV", "methods_and_checks": [{"for": ["HCl"], "about": "Plane-wave PAW DFT on slabs in VASP 6.6.1, with no zero-point terms. A learned potential proposed the structures, r²SCAN+rVV10 converged them, and any other method is a single point on those. Where 17 saddles from the same search were set against experiments, mostly for small molecules on silicon and metals, r²SCAN+rVV10's energy from the gas was off by 0.38 eV on average (70% of their mean size), and too low in 16. Against seven measured activation energies of eliminations from silanes, halodisilanes and germanes in the gas, r²SCAN+rVV10 with zero-point terms was off by 0.18 eV on average (8%), and missed our mark on the changes between like reactions (0.28 eV off, or about 100% of their mean size). On those molecules ωB97M-V (7%) and CCSD(T) (5%) met our marks. The highest step of one atom's removal didn't predict the measured activation energies of eight whole etches of Si and SiO₂, and missed our mark. Three of those, all by halogens or their atoms, had a stage for which no path to a stable product was found, and the other five were off by 0.8 eV on average (about 80%). These checks, and any counts of repeated searches, are from calculations in our DFT code, another code. The quickest 26 of 28 steps that were searched afresh in both codes had the same sort of outcome, though in one a search found only a part of the path. Their r²SCAN+rVV10 barriers and other energies differed by a mean 0.018 eV (under 2%), and by at most 0.05 eV but for two reaction energies (0.13 and 0.28 eV), whose searches probably found different products. The other 2 weren't compared. RPBE has no dispersion term, so can put a state that dispersion binds, as it does a large adsorbed molecule, far too high. The methods' agreement is therefore also counted without it."}, {"for": ["HF", "H₂O"], "about": "Plane-wave PAW DFT on slabs in VASP 6.6.1, with no zero-point terms. A learned potential proposed the structures, r²SCAN+rVV10 converged them, and any other method is a single point on those. Where 17 saddles from the same search were set against experiments, mostly for small molecules on silicon and metals, r²SCAN+rVV10's energy from the gas was off by 0.38 eV on average (70% of their mean size), and too low in 16. Against seven measured activation energies of eliminations from silanes, halodisilanes and germanes in the gas, r²SCAN+rVV10 with zero-point terms was off by 0.18 eV on average (8%), and missed our mark on the changes between like reactions (0.28 eV off, or about 100% of their mean size). On those molecules ωB97M-V (7%) and CCSD(T) (5%) met our marks. The highest step of one atom's removal didn't predict the measured activation energies of eight whole etches of Si and SiO₂, and missed our mark. Three of those, all by halogens or their atoms, had a stage for which no path to a stable product was found, and the other five were off by 0.8 eV on average (about 80%). These checks, and any counts of repeated searches, are from calculations in our DFT code, another code. The quickest 26 of 28 steps that were searched afresh in both codes had the same sort of outcome, though in one a search found only a part of the path. Their r²SCAN+rVV10 barriers and other energies differed by a mean 0.018 eV (under 2%), and by at most 0.05 eV but for two reaction energies (0.13 and 0.28 eV), whose searches probably found different products. The other 2 weren't compared. RPBE has no dispersion term, so can put a state that dispersion binds, as it does a large adsorbed molecule, far too high. The methods' agreement is therefore also counted without it. A value “on a cluster” is a hybrid's on the slab, corrected to the named method on a cluster that is cut from it, and so isn't independent of that hybrid's."}], "members": [{"member": "HCl", "note": "Its own record lists a doubt.", "r²SCAN+rVV10": 0.06, "HSE06-D3(BJ)": 0.14, "rev-vdW-DF2": 0.05, "RPBE": -0.61}, {"member": "HF", "note": "Its own record lists a doubt.", "r²SCAN+rVV10": -0.49, "CCSD(T) on a cluster": -0.52, "HSE06-D3(BJ)": -0.35, "rev-vdW-DF2": -0.45, "RPBE": -1.09, "ωB97M-V on a cluster": -0.4}, {"member": "H₂O", "note": "Its own record lists a doubt.", "r²SCAN+rVV10": -0.15, "CCSD(T) on a cluster": -0.15, "HSE06-D3(BJ)": -0.03, "rev-vdW-DF2": -0.12, "RPBE": -0.73, "ωB97M-V on a cluster": -0.06}], "agreement": {"margin": 0.03, "all methods but RPBE and CCSD(T) on a cluster and ωB97M-V on a cluster": {"on_each_member's_sign": {"agree": 2, "disagree": 0, "too_close_to_tell": 1}, "on_each_pair's_order": {"agree": 3, "disagree": 0}}, "all methods": {"on_each_member's_sign": {"agree": 1, "disagree": 1, "too_close_to_tell": 1}, "on_each_pair's_order": {"agree": 3, "disagree": 0}}, "HSE06-D3(BJ) against r²SCAN+rVV10": {"on_each_member's_sign": {"agree": 2, "disagree": 0, "too_close_to_tell": 1}, "on_each_pair's_order": {"agree": 3, "disagree": 0}, "mean_difference": 0.113, "mean_absolute_difference_as_percent_of_the_mean_size": 48.6, "mean_absolute_difference_in_changes_between_members_as_percent_of_their_mean_size": 10.9}, "rev-vdW-DF2 against r²SCAN+rVV10": {"on_each_member's_sign": {"agree": 3, "disagree": 0}, "on_each_pair's_order": {"agree": 3, "disagree": 0}, "mean_difference": 0.02, "mean_absolute_difference_as_percent_of_the_mean_size": 11.4, "mean_absolute_difference_in_changes_between_members_as_percent_of_their_mean_size": 9.1}, "RPBE against r²SCAN+rVV10": {"on_each_member's_sign": {"agree": 2, "disagree": 1}, "on_each_pair's_order": {"agree": 3, "disagree": 0}, "mean_difference": -0.617, "mean_absolute_difference_as_percent_of_the_mean_size": 264.3, "mean_absolute_difference_in_changes_between_members_as_percent_of_their_mean_size": 16.4}, "CCSD(T) on a cluster against r²SCAN+rVV10": {"on_each_member's_sign": {"agree": 2, "disagree": 0}, "on_each_pair's_order": {"agree": 1, "disagree": 0}, "mean_difference": -0.015, "mean_absolute_difference_as_percent_of_the_mean_size": 4.7, "mean_absolute_difference_in_changes_between_members_as_percent_of_their_mean_size": 8.8}, "ωB97M-V on a cluster against r²SCAN+rVV10": {"on_each_member's_sign": {"agree": 2, "disagree": 0}, "on_each_pair's_order": {"agree": 1, "disagree": 0}, "mean_difference": 0.09, "mean_absolute_difference_as_percent_of_the_mean_size": 28.1, "mean_absolute_difference_in_changes_between_members_as_percent_of_their_mean_size": 0.0}}}]}